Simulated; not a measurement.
{"formula": "Rh2CdGa", "space_group": "P4/mmm", "property": "relaxed structure and formation energy", "method": {"name": "r²SCAN", "program": "dft", "known_error": "On alloys and other crystals with few anions or none in our tests, it missed measured formation enthalpies by 0.05 eV per atom and volumes by 1.5% on average. Its competing phases and elements may have used any of our builds. Put on one zero, their energies agreed within 0.13 meV per atom in nine of ten, but about one magnetic run in fifty ended in another state."}, "notes": ["A learned potential took the relaxation's first steps, and DFT finished it. No distortion of lower symmetry was looked for, except any that an order of spins or orbitals brings, so the crystal may be unstable against one.", "The hull is built from a list of measured and predicted phases of these elements, in the same method. Most of those were relaxed by a learned potential and then loosely by DFT, which in a few left the potential's cell as it was.", "In our tests the cohesive energies of 22 transition metals missed by 0.4 eV per atom on average, and a compound carries its elements' errors in proportion.", "The states at the Fermi level are averaged over about 0.1 eV.", "The formation energy is relative to fcc Rh, hcp Cd and α-Ga."], "values": {"formation_energy_eV_per_atom": -0.509, "energy_above_hull_meV_per_atom": 0, "cohesive_energy_eV_per_atom": 4.21, "band_gap_eV": 0.0, "states_at_fermi_level_per_eV_per_atom": 0.32, "unenhanced_sommerfeld_coefficient_mJ_per_K2_per_mol_of_atoms": 0.75, "density_g_per_cm3": 10.84, "volume_Å3_per_atom": 14.85, "magnetic_order": "none", "dimensions_of_bonding": 3, "is_polar": false, "nearest_neighbours_Å": {"Rh–Ga": 2.58, "Rh–Cd": 2.8}, "neighbours": {"Rh": "4 Ga at 2.58 Å, 4 Cd at 2.80 Å and 5 Rh (1 at 2.85 and 4 at 3.03 Å)", "Cd": "8 Rh at 2.80 Å and 4 Cd at 3.03 Å", "Ga": "8 Rh at 2.58 Å [cube]"}, "shortest_distances_of_other_pairs_Å": {"Ga–Ga": 3.03, "Cd–Ga": 3.23}, "lowest_mixture_of_other_formulas": [{"formula": "Rh3CdGa2", "space_group": "P4/mmm", "share_of_atoms": 0.75, "formation_energy_eV_per_atom": -0.606, "structure_is_from": "OQMD"}, {"formula": "RhCd2", "space_group": "P4/mmm", "share_of_atoms": 0.188, "formation_energy_eV_per_atom": -0.195, "structure_is_by_analogy": true}, {"formula": "Rh", "share_of_atoms": 0.062}], "energy_above_that_mixture_meV_per_atom": -18}, "structure": {"cell": {"a": 3.035, "c": 6.451}, "sites": [["Rh", "2g", 0, 0, 0.2792], ["Cd", "1c", 0.5, 0.5, 0], ["Ga", "1d", 0.5, 0.5, 0.5]], "relaxed_in": "r²SCAN", "before_relaxation": {"source": "a calculated one from the Open Quantum Materials Database", "space_group": "P4/mmm", "cell": {"a": 3.065, "c": 6.551}, "sites": [["Rh", "2g", 0, 0, 0.2804], ["Cd", "1c", 0.5, 0.5, 0], ["Ga", "1d", 0.5, 0.5, 0.5]]}}, "notes_on_the_results": {"notes": ["Learned potentials relaxed some other structures of this formula and put them higher, and DFT didn't calculate them. The nearest is in space group Fm-3m, and is estimated to lie about 85 meV per atom higher.", "The relaxed crystal is itself among the listed phases, one from OQMD.", "No lower state came from starting with parallel spins."]}, "run_times": {"relaxation_and_ground_state": ["The learned potential PET-MAD, first guess at the structure, which DFT may not use (4 atoms): 9 s on 4 vCPUs (AMD EPYC).", "r²SCAN single point, 4 runs (4 atoms): from 3 s (144 k-points, spin-polarised) to 5 s (512 k-points, spin-polarised, light settings) on 4 vCPUs (AMD EPYC), summing to 15 s.", "r²SCAN relaxation (4 atoms, 576 k-points, 5 steps): 5 s on 4 vCPUs (AMD EPYC).", "r²SCAN relaxation (4 atoms, 3,388 k-points, 5 steps): 5 s on 16 vCPUs (AMD EPYC).", "r²SCAN single point with band energies (4 atoms, 726 k-points, bands at 306 k-points): 5 s on 4 vCPUs (AMD EPYC).", "Together these used 3.6 vCPU-minutes."]}}